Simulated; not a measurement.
{"formula": "MnFe2", "space_group": "Immm", "property": "electric field gradients and quadrupole couplings", "method": {"name": "r²SCAN", "program": "dft", "known_error": "In our tests on 74 crystals, none a known magnet or with a U, 83 quadrupole couplings lay typically 10% from the measured ones, but small ones can be far off, and in four salts with nearly degenerate d orbitals Fe's Mössbauer splittings were mostly 1.6 to 3 times too large."}, "notes": ["The gradients are for atoms at rest. Vzz is the tensor's principal value of largest size. A coupling is the size of eQVzz/h, for the isotope's tabulated quadrupole moment Q (Stone, IAEA, INDC(NDS)-0833, 2021).", "The gradients are those of the magnetic state, whose order, uneven filling of the orbitals or slight distortion can give a site a gradient or an asymmetry that the structure's symmetry forbids. Where it makes a site's atoms differ, the largest is given. An NQR line leaves out the hyperfine field of that order, which would split it.", "The remaining notes are on the crystal's structure and ground state.", "r²SCAN puts the magnetic metals Cr, Fe and Co too low in energy beside many of their compounds, so one that has been made can seem unstable, most of all where that element is among its competing phases.", "A non-collinear magnetic order, of which none was calculated, may be lower.", "r²SCAN can give a metal moments that are too large, or that the real one lacks, and can choose the wrong order.", "r²SCAN's large moments on Mn made several metals' volumes over 5% too large in our tests."], "caution": "Some of these results are doubtful; see the notes after them.", "values": {"sites": {"Mn": {"Vzz_1e21_V_per_m2": -0.99, "asymmetry": 0.8, "Vzz_axis": "along b", "isotope": "55Mn", "quadrupole_coupling_size_MHz": 7.91, "highest_NQR_line_MHz": 2.16}, "Fe": {"Vzz_1e21_V_per_m2": 2.47, "asymmetry": 0.6}}}, "structure": {"cell": {"a": 2.554, "b": 3.865, "c": 7.582}, "sites": [["Mn", "2a", 0, 0, 0], ["Fe", "4i", 0, 0, 0.3384]], "relaxed_in": "r²SCAN", "starting_structure": "a calculated one from the Alexandria database"}, "ground_state": {"method": "r²SCAN", "program": "dft", "energy_above_hull_meV_per_atom": 140, "magnetic_order": "antiferromagnetic"}, "notes_on_the_results": {"notes": ["By Löwdin's projections, Mn's d orbitals hold 5.75 electrons, and dxy + dx²−y² − (dxz + dyz)/2 − dz² is 0.00, with z along the axis of Vzz. These counts move charge from anions to cations, so they compare only between sites with like neighbours, and to about 0.03 electron. A positive imbalance makes Vzz more positive, but uneven p orbitals, which aren't counted, often outweigh it.", "At Fe, a coarser mesh of k-points may change the gradient by up to a quarter, or by 0.04 × 10²¹ V/m² where it is small.", "Where the asymmetry is near 1, Vzz's sign and axis say little.", "The remaining notes are on the crystal's structure and ground state.", "In its magnetic order, a distortion shifts atoms by up to 0.02 Å, which is averaged out in the structure that is given."]}, "run_times": {"this_property": ["r²SCAN single point with electric field gradients, 2 runs (12 atoms, spin-polarised): 23 s (600 k-points) and 36 s (1,274 k-points) on 16 vCPUs (AMD EPYC).", "r²SCAN single point (12 atoms, 1,296 k-points, spin-polarised): 51 s on 16 vCPUs (AMD EPYC).", "Together these used 29 vCPU-minutes."]}}